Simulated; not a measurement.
{"series": "H that leaves one passivated site, to end in a nearby bond (at H112, a dangling bond on Ge, backed by two Ge and one Si) in a stack of SiO₂ on relaxed Si₀.₂₅Ge₀.₇₅(001), by the charge", "what_changes": "the charge", "about": "These values are gathered from the members' own records, and the series may have further members that aren't given here. A pair of members is compared in the methods that have both. The methods disagree on it if two put it in opposite orders, each by more than any stated margin, and it's otherwise too close to tell if one is within that margin. Signs are counted likewise. A percentage is null where the mean size is within the margin. Agreement between methods doesn't show that they're right.", "quantities": [{"quantity": "the reverse barrier, in eV", "methods_and_checks": [{"for": ["no added charge"], "about": "Plane-wave PAW DFT, with waves that fade out about a cutoff of 510 eV and end at 561, the one k-point (¼, ¼, ¼) and 0.01 eV of Gaussian smearing. A learned potential proposed each route, and r²SCAN and HSE06 each relaxed its ends and its elastic band, unless a member's note says otherwise. The other hybrids are single points on HSE06's path, and the other functionals on r²SCAN's. Each member has its own lowest route, so the partner atoms can differ, as well as what the series changes. A route has a start and an end. Each is this route's own local minimum, with the reactants or the products side by side, and their lowest form can lie well under it. Against 10 measured activation energies of H₂'s reaction with dangling bonds and of the H's loss, with zero-point terms, HSE06 was 0.35 eV off on average (16% of their size). That missed our marks, but beat predicting no change between like cases. The others' mean misses were: HISS 0.36 eV (17%), r²SCAN 0.39 eV (18%). At the Si and Ge of a channel, its barriers counted from H₂ in the gas were on average 0.33 eV too low (21%), and its energies to free an H atom 0.48 eV too high (18%). Some of the measured barriers count from H₂ dissolved in the oxide, which could move that first error by 0.1 eV (6%) either way. Those are all in Si, SiGe, SiC or SiO₂, and no other material's, passivant's or step's energy was checked. On SiO₂ on relaxed Si₀.₂₅Ge₀.₇₅(001): The alloy's order has two planes of pure Ge and two of half Ge in turn, which a trend with depth will follow."}, {"for": ["+1"], "about": "Plane-wave PAW DFT, with waves that fade out about a cutoff of 510 eV and end at 561, the one k-point (¼, ¼, ¼) and 0.01 eV of Gaussian smearing. A learned potential proposed each route, and r²SCAN and HSE06 each relaxed its ends and its elastic band, unless a member's note says otherwise. The other hybrids are single points on HSE06's path, and the other functionals on r²SCAN's. Each member has its own lowest route, so the partner atoms can differ, as well as what the series changes. A route has a start and an end. Each is this route's own local minimum, with the reactants or the products side by side, and their lowest form can lie well under it. Against 10 measured activation energies of H₂'s reaction with dangling bonds and of the H's loss, with zero-point terms, HSE06 was 0.35 eV off on average (16% of their size). That missed our marks, but beat predicting no change between like cases. The others' mean misses were: HISS 0.36 eV (17%), r²SCAN 0.39 eV (18%). At the Si and Ge of a channel, its barriers counted from H₂ in the gas were on average 0.33 eV too low (21%), and its energies to free an H atom 0.48 eV too high (18%). Some of the measured barriers count from H₂ dissolved in the oxide, which could move that first error by 0.1 eV (6%) either way. Those are all in Si, SiGe, SiC or SiO₂, and no other material's, passivant's or step's energy was checked. For SiO₂ on relaxed Si₀.₂₅Ge₀.₇₅(001), the HSE06 barrier for electrons from Si₀.₂₅Ge₀.₇₅ into amorphous SiO₂, as a mean over its interfaces, is 0.81 eV (26%) under one laboratory's measurement. On SiO₂ on relaxed Si₀.₂₅Ge₀.₇₅(001): The alloy's order has two planes of pure Ge and two of half Ge in turn, which a trend with depth will follow."}], "members": [{"member": "no added charge", "note": "It breaks Ge5–H213 and Si8–Ge14. It forms Si8–H213 and Ge14–H213. In r²SCAN another route's end, with the products placed otherwise, lies 0.09 eV under this one's, so the barrier from there is that much higher.", "HSE06": 0.76, "HISS": 0.84, "r²SCAN": 0.75, "RPBE": 0.68}, {"member": "+1", "note": "It breaks Ge5–H213 and Si8–Ge14. It forms Si8–H213 and Ge14–H213. In r²SCAN another route's end, with the products placed otherwise, lies 0.10 eV under this one's, so the barrier from there is that much higher.", "HSE06": 0.68, "HISS": 0.78, "r²SCAN": 0.67}], "agreement": {"margin": 0.05, "all methods": {"on_each_member's_sign": {"agree": 2, "disagree": 0}, "on_each_pair's_order": {"agree": 1, "disagree": 0}}, "HISS against HSE06": {"on_each_member's_sign": {"agree": 2, "disagree": 0}, "on_each_pair's_order": {"agree": 1, "disagree": 0}, "mean_difference": 0.09, "mean_absolute_difference_as_percent_of_the_mean_size": 12.5, "mean_absolute_difference_in_changes_between_members_as_percent_of_their_mean_size": 25.0}, "r²SCAN against HSE06": {"on_each_member's_sign": {"agree": 2, "disagree": 0}, "on_each_pair's_order": {"agree": 1, "disagree": 0}, "mean_difference": -0.01, "mean_absolute_difference_as_percent_of_the_mean_size": 1.4, "mean_absolute_difference_in_changes_between_members_as_percent_of_their_mean_size": 0.0}}}, {"quantity": "the top's height over the separated reactants, with the site neutral, any molecule in the gas and any carrier at the band edge of Si₀.₂₅Ge₀.₇₅, in eV", "methods_and_checks": [{"for": ["no added charge"], "about": "Plane-wave PAW DFT, with waves that fade out about a cutoff of 510 eV and end at 561, the one k-point (¼, ¼, ¼) and 0.01 eV of Gaussian smearing. A learned potential proposed each route, and r²SCAN and HSE06 each relaxed its ends and its elastic band, unless a member's note says otherwise. The other hybrids are single points on HSE06's path, and the other functionals on r²SCAN's. Each member has its own lowest route, so the partner atoms can differ, as well as what the series changes. A route has a start and an end. Each is this route's own local minimum, with the reactants or the products side by side, and their lowest form can lie well under it. Against 10 measured activation energies of H₂'s reaction with dangling bonds and of the H's loss, with zero-point terms, HSE06 was 0.35 eV off on average (16% of their size). That missed our marks, but beat predicting no change between like cases. The others' mean misses were: HISS 0.36 eV (17%), r²SCAN 0.39 eV (18%). At the Si and Ge of a channel, its barriers counted from H₂ in the gas were on average 0.33 eV too low (21%), and its energies to free an H atom 0.48 eV too high (18%). Some of the measured barriers count from H₂ dissolved in the oxide, which could move that first error by 0.1 eV (6%) either way. Those are all in Si, SiGe, SiC or SiO₂, and no other material's, passivant's or step's energy was checked. On SiO₂ on relaxed Si₀.₂₅Ge₀.₇₅(001): The alloy's order has two planes of pure Ge and two of half Ge in turn, which a trend with depth will follow."}, {"for": ["+1"], "about": "Plane-wave PAW DFT, with waves that fade out about a cutoff of 510 eV and end at 561, the one k-point (¼, ¼, ¼) and 0.01 eV of Gaussian smearing. A learned potential proposed each route, and r²SCAN and HSE06 each relaxed its ends and its elastic band, unless a member's note says otherwise. The other hybrids are single points on HSE06's path, and the other functionals on r²SCAN's. Each member has its own lowest route, so the partner atoms can differ, as well as what the series changes. A route has a start and an end. Each is this route's own local minimum, with the reactants or the products side by side, and their lowest form can lie well under it. Against 10 measured activation energies of H₂'s reaction with dangling bonds and of the H's loss, with zero-point terms, HSE06 was 0.35 eV off on average (16% of their size). That missed our marks, but beat predicting no change between like cases. The others' mean misses were: HISS 0.36 eV (17%), r²SCAN 0.39 eV (18%). At the Si and Ge of a channel, its barriers counted from H₂ in the gas were on average 0.33 eV too low (21%), and its energies to free an H atom 0.48 eV too high (18%). Some of the measured barriers count from H₂ dissolved in the oxide, which could move that first error by 0.1 eV (6%) either way. Those are all in Si, SiGe, SiC or SiO₂, and no other material's, passivant's or step's energy was checked. For SiO₂ on relaxed Si₀.₂₅Ge₀.₇₅(001), the HSE06 barrier for electrons from Si₀.₂₅Ge₀.₇₅ into amorphous SiO₂, as a mean over its interfaces, is 0.81 eV (26%) under one laboratory's measurement. On SiO₂ on relaxed Si₀.₂₅Ge₀.₇₅(001): The alloy's order has two planes of pure Ge and two of half Ge in turn, which a trend with depth will follow."}], "members": [{"member": "no added charge", "note": "It breaks Ge5–H213 and Si8–Ge14. It forms Si8–H213 and Ge14–H213. In r²SCAN another route's end, with the products placed otherwise, lies 0.09 eV under this one's, so the barrier from there is that much higher.", "HSE06": 2.38, "HISS": 2.67, "r²SCAN": 2.34, "RPBE": 2.05}, {"member": "+1", "note": "It breaks Ge5–H213 and Si8–Ge14. It forms Si8–H213 and Ge14–H213. In r²SCAN another route's end, with the products placed otherwise, lies 0.10 eV under this one's, so the barrier from there is that much higher.", "HSE06": 2.64, "HISS": 2.72, "r²SCAN": 2.74}], "agreement": {"margin": 0.05, "all methods": {"on_each_member's_sign": {"agree": 2, "disagree": 0}, "on_each_pair's_order": {"agree": 0, "disagree": 0, "too_close_to_tell": 1}}, "HISS against HSE06": {"on_each_member's_sign": {"agree": 2, "disagree": 0}, "on_each_pair's_order": {"agree": 0, "disagree": 0, "too_close_to_tell": 1}, "mean_difference": 0.185, "mean_absolute_difference_as_percent_of_the_mean_size": 7.4, "mean_absolute_difference_in_changes_between_members_as_percent_of_their_mean_size": 80.8}, "r²SCAN against HSE06": {"on_each_member's_sign": {"agree": 2, "disagree": 0}, "on_each_pair's_order": {"agree": 1, "disagree": 0}, "mean_difference": 0.03, "mean_absolute_difference_as_percent_of_the_mean_size": 2.8, "mean_absolute_difference_in_changes_between_members_as_percent_of_their_mean_size": 53.8}}}]}